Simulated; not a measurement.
{"title": "A matched pair for the selective deposition of Al₂O₃: AlCl₃, with aniline as the inhibitor, on W(110) and on SiO₂", "precursor": "AlCl₃ [aluminium trichloride]", "inhibitor": "aniline", "co-reactant": "H₂O [water]", "series": ["Selective deposition: AlCl₃ [aluminium trichloride], after aniline, on two surfaces. The first is each member in turn, and the second is amorphous SiO₂ with 4.1 OH per nm²", "Selective deposition: each precursor, after aniline, on two surfaces. The first is bare W(110), and the second is amorphous SiO₂ with 4.1 OH per nm²"], "method": "Plane-wave PAW DFT, on periodic slabs. Learned potentials quenched any glass and proposed the poses and paths, and r²SCAN+rVV10 refined the lowest, so it gives the structures, bond lengths and charges. The other functionals' energies are single points on those structures, with hybrids only where the slab has a gap. A lower pose or path may exist, and only a few sorts of first reaction were searched. On a layer those were up to three sorts at what is left of the surface, and one attack on the inhibitor.", "known_errors": "Such calculations failed our test of whether they predict a measured selectivity. A kinetic rule, which we fixed beforehand, turned their energies into a call of growth on one surface, on the other, or with no selectivity. It was right for 22 of 50 published cases (44%), where always saying “no selectivity” is right for 25. Of the 25 selective cases it got 6 and had 3 backwards, and it called 9 of the other 25 selective. Where all the functionals agreed it was right for 19 of 38. On 24 further cases it got 11, as does that same guess. This tests the slabs, the energies and that rule together, and says nothing of any one energy's accuracy. The simpler comparisons of rates that are given here weren't tested themselves, and neither they nor the methods' agreement should be read as a forecast of whether or where a film grows. Each surface is one small, ideal patch, which is taken to stay as it is. A rate is that of the most reactive site that was found, however scarce, so a face with few such sites can seem as reactive as one with many. Steps, grain boundaries, dirt, later reactions, the precursor's decomposition in the gas and the growth of nuclei are left out, so a ratio of first steps' rates isn't a film's selectivity. This method's transition states missed our check against measurements: r²SCAN+rVV10 put 18 of 19, mostly of small molecules on silicon and metals, lower against the gas than experiments do, and was off by 0.38 eV on average (76% of their mean size, or 3.7 decades in a rate at 250 °C), and rev-vdW-DF2 by 0.30 eV (59%). A second check judged r²SCAN+rVV10's mean errors by pass marks that we fixed beforehand. Its measurements are mostly of small molecules, and its desorptions mostly of weakly bound ones, near 200 K. The 55 free-energy barriers to desorption from metals were 22% off, mostly too high, which passes, but is no better than guessing one value for all (rev-vdW-DF2 was 30% off, mostly too low, and misses). Without Au and Ag r²SCAN+rVV10's error is 32%, which would miss. The 31 on bare oxides and graphite were 18% off, which passes (rev-vdW-DF2 was 29% off, and misses). The 20 prefactors of desorption were 1.5 decades off, mostly too high, which only just passes, but is no better than guessing one value for all. The 16 free-energy barriers to a first reaction on metals were 26% off, mostly too low, which misses (rev-vdW-DF2 was 26% off, mostly too low, and misses). The 14 free-energy barriers to a layer's decomposition on metals were 51% off, mostly too high, which misses, and is no better than guessing one value for all (rev-vdW-DF2 was 50% off, and misses). The worst was four times too high, in a perfect layer that left its fragments no free site, and 3 more layers gave no value. The 10 chances that a precursor reacts at a collision were 4.2 decades off, too high in 8, which misses, and is no better than guessing one value for all (rev-vdW-DF2 was 4.0 decades off, too high in 8, and misses). About half of those references are our estimates from the dose that saturates a face, whereas the calculation is for its best site. The 12 chances that H₂ or CH₄ reacts at a collision with a metal were 1.6 decades off, too high in 12, which passes (rev-vdW-DF2 was 1.0 decades off, too high in 10, and passes). The 43 full layers' densities were 27% off, which misses. On metals the outcome was right for 42 of 43 molecules that react on heating, and 18 of 27 that leave whole, which misses. Another 5 of its slowest cases hadn't ended. No rate was checked for a precursor of Mo, Ru or Hf, on a native oxide, or for any precursor on a layer. The SiO₂ slab isn't in its lowest form. The values here count from the slab as it was prepared, unless they say otherwise.", "definitions": "Energies are electronic ones, in eV, with no zero-point term. A binding energy, a top and a reaction energy count from the surface and the molecule apart, and are negative where they lie lower. A reaction's top is its highest saddle, or what stands in for one, and its products may lie higher still. Its barrier is that top above the whole molecule's bound state, as it's given. No barrier was searched between that state and the gas or a path's start, so the desorption barrier is taken as the binding's size. A reaction's values are those of the site where its path was followed, and its product may lie lower at another. A table of the fastest reaction's rates takes each method's own fastest at each temperature. But on a layer each reaction's way in from the gas was followed too, and gives the top where it's the harder step. A layer's loss counts from the intact layer, with any co-reactant apart. It's that of one of the better-held molecules, so a weaker one may go sooner, and the last ones later. A method that has no value for it is given r²SCAN+rVV10's in the fates. Those and the uptakes are a freshly dosed layer's, before any co-reactant. A star marks what is bound to the surface, and ·H a molecule or ligand that has taken up a hydrogen.", "rates": {"about": "Rates are by transition-state theory, from each named method's energies on r²SCAN+rVV10's structures, with a value for each temperature. The spread is the range of the methods' logarithms. rev-vdW-DF2 and optB88-vdW are close kin, so their agreement shows little. Gases are ideal, with their translation, rigid rotation, symmetry number and spin. Calculated vibrations are r²SCAN+rVV10's harmonic ones, of the whole molecule and of the surface's light atoms that it engages. A small imaginary one counts as real, and any under 50 cm⁻¹ is raised to that. Vibrations from the clean face are r²SCAN+rVV10's harmonic ones for the same sort of state without the inhibitor, so they leave out any entropy that crowding takes. Estimated vibrations come from a rule of ours, which turns a gas's rigid motions into soft vibrations and is fitted to calculated ones, so their prefactors are only typical ones. On 919 calculated states, most of them outside that fit, it misses the free energy's thermal part by 12% on average (about 13-fold in a rate at 280 °C), and by far more with bulky ligands, so it's shifted to match a like calculated state where there is one. Every site is taken to cover 0.2 nm², to match the calculated one, to ignore its neighbours and to trap each molecule that strikes it while it's empty. Desorption follows from that by detailed balance. “At once” marks a constant over kT/h, about 10¹³ s⁻¹, where this theory fails and no spread is given. A reaction's rate is how fast an unreacted site is converted for good, if that were its only reaction. A product can fall back until its by-product leaves, or until a further step uses it up, which is assumed to take a second. Only the time that a site spends unreacted is counted, so a rate can exceed that step's. A reaction with no barrier, whose product lies below the bound molecule, is taken straight from the gas, with no wait as that molecule, so its rate is an upper limit. A layer's group that leaves as a molecule counts as lost only once it's in the gas. An H atom that splits off an arriving molecule on a metal is assumed not to return. The rate includes the wait for a molecule, so it can't exceed the collisions, and methods that all reach that limit may still differ on the barrier. Tunnelling, other conformers and a weakly bound molecule's free gliding are left out, so the spread isn't the whole error. These are single steps on an ideal face, and not rates of growth.", "celsius": [150, 250, 350], "pressures_Pa": {"precursor": 10, "inhibitor": 100, "co-reactant": 100}}, "surfaces": {"W(110)": {"is": "bare W(110)", "work_function_eV": {"r²SCAN+rVV10": 4.99}}, "SiO₂": {"is": "amorphous SiO₂ with 4.1 OH per nm²", "note": "This is one patch of 1.5 nm² of one glass, whose sites differ from each other and from other patches'. It has strained small rings, and hollows about 5 Å deep.", "its_form_here": "These are the values of another form of the surface, 0.02 eV below the prepared one in r²SCAN+rVV10, to which it relaxed once a molecule was taken off.", "slab's_band_edges_from_the_vacuum_eV": {"r²SCAN+rVV10": {"highest_filled": -7.92, "lowest_empty": -1.73}, "HSE06-D3(BJ)": {"highest_filled": -8.86, "lowest_empty": -1.54}}}}, "precursor_on_the_clean_surfaces": {"W(110)": {"cell": "1.13 nm², 64 atoms before the gas, 3×3 k-points and 510 eV", "whole_molecule": {"held_by": "3 bonds between its Al and the face's W and 2 bonds between its Cl and the face's W", "shortest_distances_Å": {"its Al to the face's W": 2.7, "its Cl to the face's W": 2.57}, "its_most_stretched_bond": "Al–Cl, by 10%", "bader_charge_of_the_bound_molecule_e": -0.32, "binding_energy_eV": {"r²SCAN+rVV10": -2.72, "rev-vdW-DF2": -2.43, "optB88-vdW": -2.4, "spread": "0.32 eV (12%)"}, "vibrations": "calculated", "desorption": {"log10_prefactor_per_second_at_250_C": 16.5, "log10_rate_constant_per_second": {"r²SCAN+rVV10": [-14.6, -8.7, -4.7], "rev-vdW-DF2": [-11.2, -5.9, -2.3], "optB88-vdW": [-10.8, -5.6, -2.1], "spread": [3.8, 3.1, 2.6]}}}, "fastest_reaction_by_r²SCAN+rVV10_at_250_C": {"equation": "AlCl₃ → AlCl₂* + Cl*", "doubts": ["Some of these results are doubtful; see the notes after them."], "sort": "scission of its Al–Cl bond", "bader_charge_of_the_gas's_atoms_at_its_end_e": -0.61, "reaction_energy_eV": {"r²SCAN+rVV10": -3.17, "rev-vdW-DF2": -2.81, "optB88-vdW": -2.68, "spread": "0.49 eV (15%)"}, "vibrations": "calculated", "notes_on_the_results": {"doubts": ["No barrier was found on the path to its product, so its rate is an upper limit.", "Its reaction energy is that of a lower form of the product, to which no way was calculated."]}}, "log10_rate_of_the_fastest_reaction_per_site_per_second": {"r²SCAN+rVV10": [4.3, 4.3, 4.3], "rev-vdW-DF2": [4.3, 4.3, 4.3], "optB88-vdW": [4.3, 4.3, 4.3], "spread": [0.0, 0.0, 0.0]}}, "SiO₂": {"cell": "1.45 nm², 101 atoms before the gas, 1×1 k-points and 540 eV", "whole_molecule": {"held_by": "1 bond between its Al and the face's O and 1 hydrogen bond between its Cl and the face's H", "shortest_distances_Å": {"its Al to the face's O": 1.85, "its Cl to the face's H": 2.28}, "its_most_stretched_bond": "Al–Cl, by 4%", "bader_charge_of_the_bound_molecule_e": 0.02, "binding_energy_eV": {"r²SCAN+rVV10": -1.88, "rev-vdW-DF2": -1.67, "optB88-vdW": -1.81, "HSE06-D3(BJ)": -1.91, "ωB97M-V": -1.79, "spread": "0.24 eV (13%)"}, "vibrations": "calculated", "desorption": {"log10_prefactor_per_second_at_250_C": 17.2, "log10_rate_constant_per_second": {"r²SCAN+rVV10": [-4.3, -0.2, 2.6], "rev-vdW-DF2": [-1.8, 1.8, 4.3], "optB88-vdW": [-3.5, 0.5, 3.1], "HSE06-D3(BJ)": [-4.7, -0.5, 2.3], "ωB97M-V": [-3.3, 0.7, 3.3], "spread": [2.9, 2.3, 2.0]}}}, "fastest_reaction_by_r²SCAN+rVV10_at_250_C": {"equation": "O–H* + AlCl₃ → O–AlCl₂* + HCl", "sort": "exchange of its Cl with the face's O–H", "lengths_at_its_top_Å": {"O–H, parting": 1.37, "H–Cl, forming": 1.43, "Al–O, forming": 1.78}, "barrier_eV": {"r²SCAN+rVV10": 0.68, "rev-vdW-DF2": 0.69, "optB88-vdW": 0.73, "HSE06-D3(BJ)": 0.77, "ωB97M-V": 0.75, "spread": "0.09 eV (13%)"}, "top_eV": {"r²SCAN+rVV10": -1.2, "rev-vdW-DF2": -0.98, "optB88-vdW": -1.09, "HSE06-D3(BJ)": -1.14, "ωB97M-V": -1.04, "spread": "0.22 eV (18%)"}, "reaction_energy_with_the_by_product_in_the_gas_eV": {"r²SCAN+rVV10": -0.86, "rev-vdW-DF2": -0.7, "optB88-vdW": -0.81, "HSE06-D3(BJ)": -0.85, "ωB97M-V": -0.87, "spread": "0.17 eV (20%)"}, "the_same_with_the_product_settled_to_a_lower_form_which_the_rates_do_not_use_eV": {"r²SCAN+rVV10": -1.38, "rev-vdW-DF2": -1.22, "optB88-vdW": -1.32, "HSE06-D3(BJ)": -1.36, "ωB97M-V": -1.35, "spread": "0.16 eV (12%)"}, "desorption_barrier_of_the_by_product_eV": {"r²SCAN+rVV10": 0.35, "rev-vdW-DF2": 0.29, "optB88-vdW": 0.31, "HSE06-D3(BJ)": 0.31, "ωB97M-V": 0.27, "spread": "0.08 eV (23%)"}, "vibrations": "calculated", "log10_prefactor_per_second_at_250_C": 11.8}, "log10_rate_of_the_fastest_reaction_per_site_per_second": {"r²SCAN+rVV10": [4.1, 4.3, 4.3], "rev-vdW-DF2": [4.2, 4.3, 4.3], "optB88-vdW": [4.0, 4.3, 4.3], "HSE06-D3(BJ)": [3.6, 4.3, 4.3], "ωB97M-V": [3.9, 4.3, 4.3], "spread": [0.6, 0.0, 0.0]}}}, "inhibitor_on_the_clean_surfaces": {"W(110)": {"cell": "1.13 nm², 64 atoms before the gas, 3×3 k-points and 510 eV", "whole_molecule": {"held_by": "10 bonds between its C and the face's W and 1 bond between its N and the face's W", "shortest_distances_Å": {"its C to the face's W": 2.19, "its N to the face's W": 2.28}, "its_most_stretched_bond": "C–C, by 6%", "bader_charge_of_the_bound_molecule_e": -1.12, "binding_energy_eV": {"r²SCAN+rVV10": -3.68, "rev-vdW-DF2": -3.2, "optB88-vdW": -2.91, "spread": "0.77 eV (21%)"}, "vibrations": "calculated", "desorption": {"log10_prefactor_per_second_at_250_C": 19.5, "log10_rate_constant_per_second": {"r²SCAN+rVV10": [-24.6, -16.1, -10.4], "rev-vdW-DF2": [-18.8, -11.5, -6.5], "optB88-vdW": [-15.3, -8.7, -4.2], "spread": [9.3, 7.4, 6.2]}}}, "fastest_reaction_by_r²SCAN+rVV10_at_250_C": {"equation": "aniline → NHPh* + H*, by N–H scission", "doubts": ["Some of these results are doubtful; see the notes after them."], "sort": "scission of its N–H bond", "lengths_at_its_top_Å": {"N–H, parting": 1.38}, "bader_charge_of_the_gas's_atoms_at_its_end_e": -1.82, "barrier_eV": {"r²SCAN+rVV10": 0.92, "rev-vdW-DF2": 0.89, "optB88-vdW": 0.91, "spread": "0.03 eV (3%)"}, "reaction_energy_eV": {"r²SCAN+rVV10": -3.94, "rev-vdW-DF2": -3.4, "optB88-vdW": -3.14, "spread": "0.80 eV (20%)"}, "vibrations": "calculated", "log10_prefactor_per_second_at_250_C": 13.5, "notes_on_the_results": {"doubts": ["By r²SCAN+rVV10 at 250 °C its H could return within a second, so its rate holds only if that H is carried off.", "Its reaction energy is that of a lower form of the product, to which no way was calculated."]}}, "log10_rate_of_the_fastest_reaction_per_site_per_second": {"r²SCAN+rVV10": [4.4, 5.3, 5.3], "rev-vdW-DF2": [4.8, 5.3, 5.3], "optB88-vdW": [4.5, 5.3, 5.3], "spread": [0.4, 0.0, 0.0]}, "other_reactions": [{"equation": "aniline → C₆H₆N* + H*, by C–H scission", "r²SCAN+rVV10": {"reaction_energy_eV": -3.82}}]}, "SiO₂": {"cell": "1.45 nm², 101 atoms before the gas, 1×1 k-points and 540 eV", "whole_molecule": {"held_by": "1 hydrogen bond between its N and the face's H", "shortest_distances_Å": {"its N to the face's H": 1.73}, "bader_charge_of_the_bound_molecule_e": 0.11, "binding_energy_eV": {"r²SCAN+rVV10": -1.13, "rev-vdW-DF2": -1.03, "optB88-vdW": -1.3, "HSE06-D3(BJ)": -1.16, "ωB97M-V": -1.17, "spread": "0.27 eV (24%)"}, "vibrations": "calculated", "desorption": {"log10_prefactor_per_second_at_250_C": 17.4, "log10_rate_constant_per_second": {"r²SCAN+rVV10": [5.1, 7.5, 9.0], "rev-vdW-DF2": [6.3, 8.5, 9.9], "optB88-vdW": [3.1, 5.8, 7.7], "HSE06-D3(BJ)": [4.7, 7.2, 8.8], "ωB97M-V": [4.7, 7.1, 8.7], "spread": [3.2, 2.7, 2.2]}}}, "fastest_reaction_by_r²SCAN+rVV10_at_250_C": {"equation": "OH* + aniline → NHPh* + H₂O", "doubts": ["Some of these results are doubtful; see the notes after them."], "sort": "condensation of its N–H with the face's O–H group", "lengths_at_its_top_Å": {"N–H, parting": 1.34, "O–H, parting": 1.34, "Si–N, forming": 1.85, "H–O, forming": 1.18}, "barrier_eV": {"r²SCAN+rVV10": 1.66, "rev-vdW-DF2": 1.54, "optB88-vdW": 1.68, "HSE06-D3(BJ)": 1.67, "ωB97M-V": 1.8, "spread": "0.26 eV (16%)"}, "desorption_barrier_of_the_by_product_eV": {"r²SCAN+rVV10": 0.5, "rev-vdW-DF2": 0.38, "optB88-vdW": 0.46, "HSE06-D3(BJ)": 0.39, "ωB97M-V": 0.47, "spread": "0.12 eV (24%)"}, "vibrations": "calculated", "log10_prefactor_per_second_at_250_C": 11.8, "notes_on_the_results": {"doubts": ["An approximate top stands in for its transition state, so its rate is rough.", "Its top is a saddle that a separate search of ours found, and wasn't converged again here."]}}, "log10_rate_of_the_fastest_reaction_per_site_per_second": {"r²SCAN+rVV10": [-6.4, -4.9, -4.1], "rev-vdW-DF2": [-5.8, -4.7, -4.0], "optB88-vdW": [-6.5, -3.6, -3.0], "HSE06-D3(BJ)": [-6.5, -4.7, -4.0], "ωB97M-V": [-8.1, -5.9, -5.0], "spread": [2.3, 2.3, 2.0]}, "other_reactions": [{"equation": "aniline → NHPh* + H*, by N–H scission, opening one of the face's Si–O bonds", "r²SCAN+rVV10": {"reaction_energy_eV": -0.46}, "notes_on_the_results": {"doubts": ["At 250 °C its product mostly falls back."]}}]}}, "inhibitor_layers": {"W(110)": {"form": "a layer of C₆H₆N from aniline, held by N–W and C–W bonds (aniline → C₆H₆N* + ½ H₂)", "molecules_in_the_cell": 4, "molecules_per_nm2": 2.7, "height_Å": 3.5, "bonds_to_the_face": {"N–W": {"for_each_molecule": 2.0, "mean_Å": 2.21}, "C–W": {"for_each_molecule": 6.0, "mean_Å": 2.4}}, "share_of_the_face_hidden_from_above": 0.9, "widest_opening_from_above_Å": 1.9, "widest_opening_with_one_missing_Å": 4.2, "energy_of_adding_the_first_eV": {"r²SCAN+rVV10": -3.16, "rev-vdW-DF2": -2.84, "optB88-vdW": -2.62, "spread": "0.54 eV (17%)"}, "loss_by_H₂O": {"equation": "C₆H₆N* + H₂O → aniline + OH*", "doubts": ["Some of these results are doubtful; see the notes after them."], "note": "In r²SCAN+rVV10 its top is crossed far faster than this, and the rate is set by the escape of what leaves.", "vibrations": "calculated", "notes_on_the_results": {"doubts": ["The layer is crowded, in that its weakest molecule gains 1.6 eV less than a lone one in r²SCAN+rVV10. Any one molecule's loss can relieve that, so a fast loss may only thin the layer."]}}}, "SiO₂": {"form": "a layer of C₆H₆N from aniline, held by N–Si bonds, in place of some of the face's OH (aniline + OH* → C₆H₆N* + H₂O)", "molecules_in_the_cell": 5, "molecules_per_nm2": 3.4, "height_Å": 3.9, "bonds_to_the_face": {"N–Si": {"mean_Å": 1.7}}, "hydrogen_bonds": {"the face's O–H to its N": {"for_each_molecule": 0.2, "mean_Å": 1.78}, "its N–H to the face's O": {"for_each_molecule": 0.2, "mean_Å": 2.17}}, "share_of_the_face_hidden_from_above": 0.81, "widest_opening_from_above_Å": 3.2, "widest_opening_with_one_missing_Å": 4.3, "energy_of_adding_the_first_eV": {"r²SCAN+rVV10": 0.11, "rev-vdW-DF2": 0.12, "optB88-vdW": -0.07, "HSE06-D3(BJ)": -0.05, "ωB97M-V": 0.0, "spread": "0.19 eV (173%)"}, "notes_on_the_results": {"doubts": ["By r²SCAN+rVV10 this form wouldn't be taken up in 100 s at 100 Pa and then stay for a second, between 100 and 300 °C, so the layer may not form.", "At 200 °C, with the inhibitor at 100 Pa and what it gives off at 0.1 Pa, this layer's free energy is about 0.4 eV a cell above that of a layer of 1 molecule, by r²SCAN+rVV10 and a lone molecule's thermal terms. So it would fill only with more of the inhibitor, or less of that gas."]}}}, "precursor_on_a_full_layer": {"W(110)": {"cell": "1.48 nm², with 136 atoms in the slab and its layer, 2×2 k-points and a cutoff of 510 eV", "whole_molecule": {"held_by": "bonding of its Al to an inhibitor's N", "shortest_distances_Å": {"its Al to an inhibitor's N": 1.93}, "height_of_its_Al_above_the_undisturbed_layer's_highest_heavy_atom_Å": -0.5, "bader_charge_of_the_bound_molecule_e": -0.02, "binding_energy_eV": {"r²SCAN+rVV10": -1.88, "rev-vdW-DF2": -1.59, "optB88-vdW": -1.74, "spread": "0.29 eV (15%)"}, "vibrations": "estimated", "desorption": {"log10_prefactor_per_second_at_250_C": 16.7, "log10_rate_constant_per_second": {"r²SCAN+rVV10": [-4.5, -0.4, 2.3], "rev-vdW-DF2": [-1.1, 2.3, 4.6], "optB88-vdW": [-2.8, 1.0, 3.5], "spread": [3.4, 2.7, 2.3]}}}, "fastest_reaction_by_r²SCAN+rVV10_at_250_C": {"equation": "[C₆H₆N]* + AlCl₃ → Cl* + [C₆H₆N]AlCl₂*, where the inhibitor's group is in square brackets", "doubts": ["Some of these results are doubtful; see the notes after them."], "sort": "an attack at the N that anchors the inhibitor, with a ligand going to the face's W", "lengths_at_its_top_Å": {"Al–Cl, parting": 3.39, "Al–N, forming": 2.85}, "barrier_eV": {"r²SCAN+rVV10": 1.28, "rev-vdW-DF2": 1.15, "optB88-vdW": 1.28, "spread": "0.13 eV (10%)"}, "top_eV": {"r²SCAN+rVV10": -0.59, "rev-vdW-DF2": -0.44, "optB88-vdW": -0.45, "spread": "0.15 eV (25%)"}, "reaction_energy_eV": {"r²SCAN+rVV10": -1.59, "rev-vdW-DF2": -1.28, "optB88-vdW": -1.29, "spread": "0.31 eV (19%)"}, "vibrations": "estimated", "log10_prefactor_per_second_at_250_C": 13.1, "notes_on_the_results": {"doubts": ["By r²SCAN+rVV10 at 250 °C its product mostly falls back, so its rate rests on the assumed further step, and would be higher if that is quicker."]}}, "log10_rate_of_the_fastest_reaction_per_site_per_second": {"r²SCAN+rVV10": [-3.5, -2.8, -2.4], "rev-vdW-DF2": [-3.7, -3.0, -3.0], "optB88-vdW": [-5.3, -4.3, -3.6], "spread": [1.8, 1.5, 1.2]}, "other_reactions": [{"equation": "AlCl₃ → AlCl₂* + Cl*", "doubts": ["Some of these results are doubtful; see the notes after them."], "r²SCAN+rVV10": {"top_eV": -0.95, "reaction_energy_eV": -1.29}, "notes_on_the_results": {"doubts": ["At 250 °C its product mostly falls back.", "The search moved inhibitors by up to 1.9 Å across the face, and the energies include that. No barrier to those moves was calculated, so the layer may block more than this shows."]}}]}, "SiO₂": "It wasn't calculated, since this layer isn't shown to stay at any of these temperatures, by any of the methods."}, "precursor_on_a_layer_with_one_molecule_missing": {"W(110)": {"cell": "1.48 nm², with 123 atoms in the slab and its layer, 2×2 k-points and a cutoff of 510 eV", "not_searched": ["No further reaction was searched, since in the learned potential the precursor reacts freely with the face itself."], "whole_molecule": {"held_by": "bonding of its Al to the face's W, bonding of its Cl to the face's W and hydrogen bonding of its Cl to an inhibitor's H", "shortest_distances_Å": {"its Cl to the face's W": 2.66, "its Al to the face's W": 2.6}, "height_of_its_Al_above_the_undisturbed_layer's_highest_heavy_atom_Å": -0.2, "bader_charge_of_the_bound_molecule_e": -0.4, "binding_energy_eV": {"r²SCAN+rVV10": -3.33, "rev-vdW-DF2": -3.07, "optB88-vdW": -3.1, "spread": "0.26 eV (8%)"}, "vibrations": "estimated", "desorption": {"log10_prefactor_per_second_at_250_C": 16.7, "log10_rate_constant_per_second": {"r²SCAN+rVV10": [-21.8, -14.4, -9.4], "rev-vdW-DF2": [-18.7, -11.9, -7.3], "optB88-vdW": [-19.0, -12.2, -7.6], "spread": [3.1, 2.5, 2.1]}}}, "fastest_reaction_by_r²SCAN+rVV10_at_250_C": {"equation": "AlCl₃ → AlCl₂* + Cl*", "doubts": ["Some of these results are doubtful; see the notes after them."], "sort": "scission of its Al–Cl bond", "lengths_at_its_top_Å": {"Al–Cl, parting": 2.8}, "barrier_eV": {"r²SCAN+rVV10": 0.11, "rev-vdW-DF2": 0.11, "optB88-vdW": 0.13, "spread": "0.02 eV (18%)"}, "top_eV": {"r²SCAN+rVV10": -3.22, "rev-vdW-DF2": -2.96, "optB88-vdW": -2.97, "spread": "0.26 eV (8%)"}, "reaction_energy_eV": {"r²SCAN+rVV10": -3.37, "rev-vdW-DF2": -3.08, "optB88-vdW": -3.03, "spread": "0.34 eV (10%)"}, "vibrations": "from the clean face and estimated", "log10_prefactor_per_second_at_250_C": 13.1, "notes_on_the_results": {"doubts": ["By r²SCAN+rVV10 at 250 °C its product mostly falls back, so its rate rests on the assumed further step, and would be higher if that is quicker, as when its parts move apart on the metal or one of them desorbs."]}}, "log10_rate_of_the_fastest_reaction_per_site_per_second": {"r²SCAN+rVV10": [0.5, 0.4, 0.3], "rev-vdW-DF2": [0.1, 0.1, 0.1], "optB88-vdW": [-0.9, -0.7, -0.6], "spread": [1.4, 1.1, 0.9]}, "other_reactions": [{"equation": "AlCl₃ → its products* (Al–Cl parted)", "doubts": ["Some of these results are doubtful; see the notes after them."], "r²SCAN+rVV10": {"reaction_energy_eV": -2.67}, "notes_on_the_results": {"doubts": ["No barrier was found.", "At 250 °C its product mostly falls back.", "That nothing hinders its way from the gas is the learned potential's finding alone."]}}]}, "SiO₂": "It wasn't calculated, since this layer isn't shown to stay at any of these temperatures, by any of the methods."}, "comparison": {"about": "These are calculated steps on ideal slabs, and no forecast of whether or where a film grows, even where the methods agree. A rule that we built on such steps called 22 of 50 published cases of selective deposition rightly (44%), where always saying “no selectivity” gets 25. What follows comes from the same states as the rates above. The precursor's uptake is how often an empty site gains it for at least a second. Where the bound molecule stays that long, every collision is assumed to count, less any that a calculated saddle before that state turns back. Otherwise it's the collisions times the chance of its likeliest reaction that leaves its central atom there. It has a range where a product can fall back or carry that atom off, or where the whole molecule, if it ignored its neighbours, would fill most sites but leaves within a second, as the further step that uses that state up takes a second or no time. Where r²SCAN+rVV10 has a by-product leave within that second, its calculated exit is the further step, and gives no range. By our own criterion the inhibitor stays where a lone molecule takes the layer's form within 100 s at 100 Pa, and then can't return to the gas within a second. A form that loses an H to a metal, or an acidic one to a bare metallic nitride's N or a metal's adsorbed O (whose hop to the metal is assumed), stays instead unless it's over 0.2 eV uphill in free energy, with that H adsorbed or gone as H₂ at 0.1 Pa, and always where we lack the H's energy. The layer is then taken to be complete, unless heat removes one of its molecules, or takes one over the top of a scission on a metal (other than a β hydrogen's), within a second, which may only thin it, and the precursor then has no rate. Nor has it where a form that wouldn't last crosses such a top, or loses one of two fragments other than H, sooner than it returns to the gas. Otherwise, where no form stays the surface is taken to be clean, though a few molecules may still break there, and where only another form does, whose layer wasn't calculated, the precursor has no rate. A layer is full by our own cut-off on what a further molecule gains, and a missing molecule's site is as it was before the inhibitor came. Further bonds, cross-links and reactions of a molecule's leftover ligands are left out, and only a few sorts of loss were searched. A form that has given off a by-product is assumed not to return, though on a hydroxylated oxide it might, by taking a neighbouring OH's proton.", "the_inhibitor's_fate": {"W(110)": {"note": "These leave out its decomposition, which has no calculated rate.", "r²SCAN+rVV10": ["stays unless it decomposes", "stays unless it decomposes", "stays unless it decomposes"], "rev-vdW-DF2": ["stays unless it decomposes", "stays unless it decomposes", "stays unless it decomposes"], "optB88-vdW": ["stays unless it decomposes", "stays unless it decomposes", "stays unless it decomposes"]}, "SiO₂": {"r²SCAN+rVV10": ["reacts too slowly to stay", "reacts too slowly to stay", "reacts too slowly to stay"], "rev-vdW-DF2": ["reacts too slowly to stay", "reacts too slowly to stay", "reacts too slowly to stay"], "optB88-vdW": ["reacts too slowly to stay", "reacts too slowly to stay", "reacts too slowly to stay"], "HSE06-D3(BJ)": ["reacts too slowly to stay", "reacts too slowly to stay", "reacts too slowly to stay"], "ωB97M-V": ["reacts too slowly to stay", "reacts too slowly to stay", "reacts too slowly to stay"]}}, "log10_of_the_precursor's_uptake_on_W(110)_over_that_on_SiO₂": {"without the inhibitor": {"r²SCAN+rVV10": [0.0, 0.0, 0.0], "rev-vdW-DF2": [0.0, 0.0, 0.0], "optB88-vdW": [0.0, 0.0, 0.0], "spread": [0.0, 0.0, 0.0]}}, "at_250_C": {"the inhibitor": "By r²SCAN+rVV10, on W(110) the inhibitor stays unless it decomposes, and on SiO₂ it reacts too slowly to stay. On W(110) no rate is given for the layer's loss by heat. On SiO₂ the inhibitor would react in about 10^4.9 s, so a longer dose or a slightly lower barrier would leave some of it. On SiO₂ the inhibitor's own barrier is rough, as its top is no saddle.", "without the inhibitor": "By r²SCAN+rVV10, on W(110) the precursor binds by 2.7 eV and stays, and is assumed to be taken up at every collision, which is an upper limit, as any barrier on its way in is left out. On SiO₂ the precursor binds by 1.9 eV and stays, and is assumed to be taken up at every collision, which is an upper limit, as any barrier on its way in is left out. Its calculated uptake is within tenfold on the two by all 3 methods. It's over 1 s⁻¹ on both by all 3 methods."}}, "run_times": {"about": "Measured hours of all the calculations that this pair draws on, most of which other records share. A card is a GPU.", "programs": ["dft", "dft", "PET-MAD-S 1.6.0", "simple-dftd3 1.7"], "r²SCAN+rVV10": {"core_hours": 807.51}, "rev-vdW-DF2": {"core_hours": 104.74}, "optB88-vdW": {"core_hours": 120.3}, "HSE06-D3(BJ)": {"core_hours": 14.99, "card_hours": 0.09}, "ωB97M-V": {"core_hours": 40.43, "card_hours": 0.16}, "searches, and other runs": {"core_hours": 376.98, "card_hours": 0.22}}}